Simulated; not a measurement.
{"material": "Ba₀.₅Pb₀.₅TiO₃/KSbO₃ on SrTiO₃(001)", "family": "junctions of perovskite oxides", "design": {"substrate": "SrTiO3", "face": "001", "first": "Ba0.5Pb0.5TiO3", "second": "KSbO3"}, "junction": "Ba₀.₅Pb₀.₅TiO₃/KSbO₃ on SrTiO₃(001)", "structure": "perovskite", "substrate": "SrTiO₃", "face": "(001)", "method": {"program": "dft", "version": "0.2.0 for most permittivities and relaxations of superlattices", "settings": "PAW at 520 eV. Each layer is relaxed in r²SCAN as a strained bulk crystal. Its band edges are those of a dielectric-dependent hybrid, which is PBE0 with its share of exact exchange set once to the inverse of the layer's electronic permittivity in r²SCAN. r²SCAN adds the shifts from a finer k-mesh and from spin–orbit coupling. The potentials at the atoms of an r²SCAN superlattice line up the two layers, whose middles are held while the interfaces relax, and the barriers are the mean of its two interfaces'."}, "check_against_measurements": {"summary": "The barrier for holes was compared with five measured junctions (Schafranek et al., 2011; Treske et al., 2015; Baniecki et al., 2017; Kim et al., 2019; Hoffmann et al., 2026), which are too few for a verdict. Two of the five are photoemission values that their authors think 0.3 and 0.4 eV too small, and two more junctions were left out since laboratories disagree. Its mean error was 0.58 eV in a value, more than the measured values' mean size of 0.34 eV, and 0.43 eV in a change between two junctions, which beats predicting no change (0.73 eV) only through one of the five. Two barriers calculated as 1.1 eV were measured as 0.16 and 0.30 eV, and one calculated as −0.54 eV as 0.15 eV. HSE06, which hadn't been chosen beforehand, did better on the same five, with 0.37 eV in a value and 0.16 eV in a change. The barrier for electrons did worse than predicting no change, with a mean error of 1.2 eV on six junctions, whose values were derived from valence offsets and gaps, or from tunnelling fits that their authors call underestimates (Kim et al., 2017 and 2019; Cho et al., 2021). Alloys and the gaps are unchecked.", "properties": {"barrier for holes": {"bar": "missed, with too few cases, an error in a change of 0.43 eV, against a bar of 0.35 and 0.73 for predicting no change, and an error in a value of 0.58 eV, against a bar of 0.17", "least_change_taken_as_resolved": "0.75 eV"}}, "failed": {"barrier for electrons": "an error in a change of 0.83 eV, against a bar of 0.13 and 0.27 for predicting no change"}}, "warnings": "An alloy is one small ordered cell, the interfaces are undoped, and the atoms don't vibrate. Whether a layer could be grown, or would relax its strain, separate or take another structure, is untested. Each bulk layer keeps a centre of inversion, so a ferroelectric is calculated unpolarised. The superlattice's free planes can polarise. In five junctions with a titanate, barring their moves in the plane changed the r²SCAN line-up by up to 0.05 eV. Relaxed in the DFT code's r²SCAN, eleven alloys' lattice constants lay from 0.1% below to 0.8% above the interpolated ones, so an alloy's strains can be out by that much. Two B cations in equal amounts are in rock-salt order, whose gap may be far from a random alloy's. The layers share an AO plane at one interface and a BO₂ plane at the other, and the barriers are the mean of the two. Those planes leave no charge even where the cations' valences differ, so any electron gas is left out.", "definitions": "The barrier for electrons is the second layer's conduction edge less the first's, and that for holes is the first's valence edge less the second's. Of the four methods, the last is the result, and the only one that the check against measurements speaks of. The substrate only sets the lattice in the plane. Strain is positive under tension, against a lattice that in an alloy is interpolated linearly between calculated ones.", "barriers_from_the_first_layer_into_the_second_eV": {"r²SCAN": {"electrons": -2.285, "holes": 0.82}, "HSE06": {"electrons": -2.79, "holes": 1.285}, "dielectric-dependent hybrid": {"electrons": -2.582, "holes": 1.517}, "that hybrid with spin–orbit coupling": {"electrons": -2.552, "holes": 1.523}}, "calculated_alignment": "staggered (type II)", "layers": [{"material": "Ba₀.₅Pb₀.₅TiO₃", "is_an_ordered_model_of_an_alloy": true, "strains_along_the_cell_vectors_in_the_plane_percent": [-1.46, -1.46], "principal_strains_in_the_plane_percent": [-1.46, -1.46], "strain_along_the_growth_percent": 1.21, "mean_bonds_A": {"Ti–O": 1.971}, "mean_B_O_B_angles_degrees": {"in the plane": 179.4, "across the plane": 180.0}, "electronic_permittivity_r2scan": 6.72, "share_of_exact_exchange": 0.149, "orbitals_of_the_edges_r2scan": {"valence": {"O 2p": 0.739, "Pb 6s": 0.26}, "conduction": {"Ti 3d": 0.998}}, "gap_eV": {"r²SCAN": 1.756, "HSE06": 2.552, "dielectric-dependent hybrid": 2.501, "that hybrid with spin–orbit coupling": 2.465}, "structure_before_relaxing_A": {"symbols": ["O", "O", "O", "O", "O", "O", "O", "O", "O", "O", "O", "O", "Ti", "Ti", "Ti", "Ti", "Ba", "Pb", "Ba", "Pb"], "cell": [[5.524, 0.0, 0.0], [0.0, 5.524, 0.0], [0.0, 0.0, 7.999412]], "positions": [[1.2429, 1.5191, -0.199962], [4.0049, 1.2429, 0.199962], [1.5191, 4.2811, -0.199962], [4.2811, 4.0049, 0.199962], [0.276232, 0.0, 1.999853], [2.485768, 2.762, 1.999853], [1.2429, 1.5191, 4.199668], [4.0049, 1.2429, 3.799744], [1.5191, 4.2811, 4.199668], [4.2811, 4.0049, 3.799744], [-0.276232, 0.0, 5.999559], [3.038232, 2.762, 5.999559], [0.0, 0.0, 0.0], [2.762, 2.762, 0.0], [0.0, 0.0, 3.999706], [2.762, 2.762, 3.999706], [2.762, 0.0, 1.999853], [0.0, 2.762, 1.999853], [2.762, 0.0, 5.999559], [0.0, 2.762, 5.999559]]}, "structure_after_relaxing_A": {"symbols": ["O", "O", "O", "O", "O", "O", "O", "O", "O", "O", "O", "O", "Ti", "Ti", "Ti", "Ti", "Ba", "Pb", "Ba", "Pb"], "cell": [[5.524, 0.0, 0.0], [0.0, 5.524, 0.0], [0.0, 0.0, 8.024767]], "positions": [[1.37416, 1.387846, 8.024655], [4.149729, 1.387726, 0.000211], [1.374271, 4.136274, 8.024557], [4.14984, 4.136154, 0.000113], [0.000248, -8.2e-05, 2.006192], [2.761633, 2.762015, 2.006192], [1.37416, 1.387846, 4.012496], [4.149729, 1.387726, 4.012173], [1.374271, 4.136274, 4.012594], [4.14984, 4.136154, 4.012271], [5.523752, 8.2e-05, 6.018575], [2.762367, 2.761985, 6.018575], [-0.0, 0.0, 0.0], [2.762, 2.762, 0.0], [-0.0, 0.0, 4.012384], [2.762, 2.762, 4.012384], [2.762056, -6e-06, 2.006192], [0.000102, 2.761954, 2.006192], [2.761944, 6e-06, 6.018575], [-0.000102, 2.762046, 6.018575]]}}, {"material": "KSbO₃", "is_an_ordered_model_of_an_alloy": false, "strains_along_the_cell_vectors_in_the_plane_percent": [-1.46, -1.46], "principal_strains_in_the_plane_percent": [-1.46, -1.46], "strain_along_the_growth_percent": 0.57, "mean_bonds_A": {"Sb–O": 1.968}, "mean_B_O_B_angles_degrees": {"in the plane": 174.0, "across the plane": 179.7}, "electronic_permittivity_r2scan": 4.64, "share_of_exact_exchange": 0.216, "orbitals_of_the_edges_r2scan": {"valence": {"O 2p": 1.0}, "conduction": {"O 2s": 0.139, "O 2p": 0.501, "Sb 5s": 0.352, "K 4s": 0.006}}, "gap_eV": {"r²SCAN": 0.292, "HSE06": 1.047, "dielectric-dependent hybrid": 1.437, "that hybrid with spin–orbit coupling": 1.436}, "structure_before_relaxing_A": {"symbols": ["O", "O", "O", "O", "O", "O", "O", "O", "O", "O", "O", "O", "Sb", "Sb", "Sb", "Sb", "K", "K", "K", "K"], "cell": [[5.524, 0.0, 0.0], [0.0, 5.524, 0.0], [0.0, 0.0, 7.999412]], "positions": [[1.2429, 1.5191, -0.199962], [4.0049, 1.2429, 0.199962], [1.5191, 4.2811, -0.199962], [4.2811, 4.0049, 0.199962], [0.276232, 0.0, 1.999853], [2.485768, 2.762, 1.999853], [1.5191, 1.2429, 4.199668], [4.2811, 1.5191, 3.799744], [1.2429, 4.0049, 4.199668], [4.0049, 4.2811, 3.799744], [-0.276232, 0.0, 5.999559], [3.038232, 2.762, 5.999559], [0.0, 0.0, 0.0], [2.762, 2.762, 0.0], [0.0, 0.0, 3.999706], [2.762, 2.762, 3.999706], [2.762, 0.0, 1.999853], [0.0, 2.762, 1.999853], [2.762, 0.0, 5.999559], [0.0, 2.762, 5.999559]]}, "structure_after_relaxing_A": {"symbols": ["O", "O", "O", "O", "O", "O", "O", "O", "O", "O", "O", "O", "Sb", "Sb", "Sb", "Sb", "K", "K", "K", "K"], "cell": [[5.524, 0.0, 0.0], [0.0, 5.524, 0.0], [0.0, -0.00082, 7.974141]], "positions": [[1.308418, 1.452748, 7.970635], [4.070418, 1.308431, 0.003506], [1.453582, 4.214748, 7.970635], [4.215582, 4.070431, 0.003506], [0.004821, -0.000205, 1.993535], [2.757179, 2.761795, 1.993535], [1.453582, 1.308021, 3.990576], [4.215582, 1.453158, 3.983565], [1.308418, 4.070021, 3.990576], [4.070418, 4.215158, 3.983565], [5.519179, -0.000615, 5.980606], [2.766821, 2.761385, 5.980606], [0.0, 0.0, -0.0], [2.762, 2.762, -0.0], [0.0, -0.00041, 3.987071], [2.762, 2.76159, 3.987071], [2.76215, -0.000205, 1.993535], [-0.00015, 2.761795, 1.993535], [2.76185, -0.000615, 5.980606], [0.00015, 2.761385, 5.980606]]}}], "superlattice": {"thicknesses_A": {"Ba₀.₅Pb₀.₅TiO₃": 22.1, "KSbO₃": 25.9}, "atoms_held": [1, 3, 6, 8, 11, 14, 17, 20, 23, 26, 29, 31, 34, 36, 39, 42, 45, 48, 51, 53, 56, 59, 63, 66, 70, 73, 76, 79, 82, 85, 89, 92, 95, 98, 102, 105, 108, 111, 115, 118], "structure_before_relaxing_A": {"symbols": ["O", "O", "O", "O", "O", "O", "O", "O", "O", "O", "O", "O", "O", "O", "O", "O", "O", "O", "O", "O", "O", "O", "O", "O", "O", "O", "O", "O", "O", "O", "O", "O", "O", "Ti", "Ti", "Ti", "Ti", "Ti", "Ti", "Ti", "Ti", "Ti", "Ti", "Ti", "Ba", "Ba", "Ba", "Pb", "Pb", "Pb", "Ba", "Ba", "Pb", "Pb", "Pb", "O", "O", "O", "O", "O", "O", "O", "O", "O", "O", "O", "O", "O", "O", "O", "O", "O", "O", "O", "O", "O", "O", "O", "O", "O", "O", "O", "O", "O", "O", "O", "O", "O", "O", "O", "O", "O", "O", "O", "Sb", "Sb", "Sb", "Sb", "Sb", "Sb", "Sb", "Sb", "Sb", "Sb", "Sb", "Sb", "Sb", "K", "K", "K", "K", "K", "K", "K", "K", "K", "K", "K", "K", "K"], "cell": [[5.524, 0.0, 0.0], [0.0, 5.524, 0.0], [0.0, -0.002665, 47.984068]], "positions": [[1.37416, 1.385181, 47.983955], [1.37416, 1.387846, 8.024655], [1.37416, 1.387846, 16.049422], [4.149729, 1.387726, 8.024978], [4.149729, 1.387726, 16.049745], [1.374271, 4.133609, 47.983857], [1.374271, 4.136274, 8.024557], [1.374271, 4.136274, 16.049324], [4.14984, 4.136154, 8.02488], [4.14984, 4.136154, 16.049647], [0.000248, -8.2e-05, 2.006192], [0.000248, -8.2e-05, 10.030959], [0.000248, -8.2e-05, 18.055726], [2.761633, 2.762015, 2.006192], [2.761633, 2.762015, 10.030959], [2.761633, 2.762015, 18.055726], [1.37416, 1.387846, 4.012496], [1.37416, 1.387846, 12.037263], [1.37416, 1.387846, 20.06203], [4.149729, 1.387726, 4.012173], [4.149729, 1.387726, 12.03694], [4.149729, 1.387726, 20.061707], [1.374271, 4.136274, 4.012594], [1.374271, 4.136274, 12.037361], [1.374271, 4.136274, 20.062128], [4.14984, 4.136154, 4.012271], [4.14984, 4.136154, 12.037038], [4.14984, 4.136154, 20.061805], [5.523752, 8.2e-05, 6.018575], [5.523752, 8.2e-05, 14.043342], [2.762367, 2.761985, 6.018575], [2.762367, 2.761985, 14.043342], [2.762367, 2.761985, 22.068109], [0.0, 0.0, -0.0], [0.0, 0.0, 8.024767], [0.0, 0.0, 16.049534], [2.762, 2.762, 8.024767], [2.762, 2.762, 16.049534], [0.0, 0.0, 4.012384], [0.0, 0.0, 12.037151], [0.0, 0.0, 20.061918], [2.762, 2.762, 4.012384], [2.762, 2.762, 12.037151], [2.762, 2.762, 20.061918], [2.762056, -6e-06, 2.006192], [2.762056, -6e-06, 10.030959], [2.762056, -6e-06, 18.055726], [0.000102, 2.761954, 2.006192], [0.000102, 2.761954, 10.030959], [0.000102, 2.761954, 18.055726], [2.761944, 6e-06, 6.018575], [2.761944, 6e-06, 14.043342], [5.523898, 2.762046, 6.018575], [5.523898, 2.762046, 14.043342], [5.523898, 2.762046, 22.068109], [1.308418, 1.453363, 24.058138], [1.308418, 1.452543, 32.032279], [1.308418, 1.451723, 40.00642], [4.070418, 1.308226, 24.06515], [4.070418, 1.307406, 32.039291], [4.070418, 1.306586, 40.013432], [4.070418, 1.308431, 0.003506], [1.453582, 4.215363, 24.058138], [1.453582, 4.214543, 32.032279], [1.453582, 4.213723, 40.00642], [4.215582, 4.070226, 24.06515], [4.215582, 4.069406, 32.039291], [4.215582, 4.068586, 40.013432], [4.215582, 4.070431, 0.003506], [0.004821, -0.00041, 26.055179], [0.004821, -0.00123, 34.02932], [0.004821, -0.00205, 42.003461], [2.757179, 2.76159, 26.055179], [2.757179, 2.76077, 34.02932], [2.757179, 2.75995, 42.003461], [1.453582, 1.307816, 28.05222], [1.453582, 1.306996, 36.026361], [1.453582, 1.306176, 44.000502], [4.215582, 1.452953, 28.045209], [4.215582, 1.452133, 36.01935], [4.215582, 1.451313, 43.993491], [1.308418, 4.069816, 28.05222], [1.308418, 4.068996, 36.026361], [1.308418, 4.068176, 44.000502], [4.070418, 4.214953, 28.045209], [4.070418, 4.214133, 36.01935], [4.070418, 4.213313, 43.993491], [5.519179, 0.0, 22.068109], [5.519179, -0.00082, 30.04225], [5.519179, -0.00164, 38.016391], [5.519179, -0.00246, 45.990532], [2.766821, 2.76118, 30.04225], [2.766821, 2.76036, 38.016391], [2.766821, 2.75954, 45.990532], [0.0, -0.000205, 24.061644], [0.0, -0.001025, 32.035785], [0.0, -0.001845, 40.009926], [2.762, 2.761795, 24.061644], [2.762, 2.760975, 32.035785], [2.762, 2.760155, 40.009926], [2.762, 2.762, -0.0], [0.0, -0.000615, 28.048715], [0.0, -0.001435, 36.022856], [0.0, -0.002255, 43.996997], [2.762, 2.761385, 28.048715], [2.762, 2.760565, 36.022856], [2.762, 2.759745, 43.996997], [2.76215, -0.00041, 26.055179], [2.76215, -0.00123, 34.02932], [2.76215, -0.00205, 42.003461], [5.52385, 2.76159, 26.055179], [5.52385, 2.76077, 34.02932], [5.52385, 2.75995, 42.003461], [2.76185, 0.0, 22.068109], [2.76185, -0.00082, 30.04225], [2.76185, -0.00164, 38.016391], [2.76185, -0.00246, 45.990532], [0.00015, 2.76118, 30.04225], [0.00015, 2.76036, 38.016391], [0.00015, 2.75954, 45.990532]]}, "structure_after_relaxing_A": {"symbols": ["O", "O", "O", "O", "O", "O", "O", "O", "O", "O", "O", "O", "O", "O", "O", "O", "O", "O", "O", "O", "O", "O", "O", "O", "O", "O", "O", "O", "O", "O", "O", "O", "O", "Ti", "Ti", "Ti", "Ti", "Ti", "Ti", "Ti", "Ti", "Ti", "Ti", "Ti", "Ba", "Ba", "Ba", "Pb", "Pb", "Pb", "Ba", "Ba", "Pb", "Pb", "Pb", "O", "O", "O", "O", "O", "O", "O", "O", "O", "O", "O", "O", "O", "O", "O", "O", "O", "O", "O", "O", "O", "O", "O", "O", "O", "O", "O", "O", "O", "O", "O", "O", "O", "O", "O", "O", "O", "O", "O", "Sb", "Sb", "Sb", "Sb", "Sb", "Sb", "Sb", "Sb", "Sb", "Sb", "Sb", "Sb", "Sb", "K", "K", "K", "K", "K", "K", "K", "K", "K", "K", "K", "K", "K"], "cell": [[5.524, 0.0, 0.0], [0.0, 5.524, 0.0], [0.0, -0.002665, 47.984068]], "positions": [[1.36833, 1.371589, 48.005967], [1.37416, 1.387846, 8.024655], [1.374858, 1.387089, 16.048983], [4.149729, 1.387726, 8.024978], [4.148146, 1.386126, 16.049513], [1.366311, 4.145178, 48.008258], [1.374271, 4.136274, 8.024557], [1.375808, 4.137813, 16.0492], [4.14984, 4.136154, 8.02488], [4.149116, 4.136855, 16.049189], [0.000306, -0.004656, 2.052542], [0.000248, -8.2e-05, 10.030959], [7.1e-05, -9.1e-05, 18.060627], [2.762393, 2.762968, 1.975151], [2.761633, 2.762015, 10.030959], [2.761796, 2.761948, 18.060312], [1.380099, 1.394467, 4.021145], [1.37416, 1.387846, 12.037263], [1.36453, 1.397313, 20.042839], [4.144632, 1.394812, 4.021022], [4.149729, 1.387726, 12.03694], [4.168564, 1.406581, 20.042466], [1.379467, 4.129119, 4.019457], [1.374271, 4.136274, 12.037361], [1.355257, 4.117161, 20.04275], [4.144802, 4.129241, 4.01934], [4.14984, 4.136154, 12.037038], [4.159274, 4.126445, 20.042552], [5.524009, 2e-05, 6.044844], [5.523752, 8.2e-05, 14.043342], [2.762368, 2.762505, 6.010207], [2.762367, 2.761985, 14.043342], [2.762542, 2.76167, 22.076023], [0.000144, 0.005627, -0.133026], [0.0, -0.0, 8.024767], [-9e-05, -8e-06, 16.049501], [2.762, 2.762, 8.024767], [2.761924, 2.761972, 16.050174], [0.000191, 0.00484, 3.959464], [0.0, -0.0, 12.037151], [-6e-06, -6.8e-05, 20.054413], [2.761973, 2.763796, 4.07079], [2.762, 2.762, 12.037151], [2.762019, 2.761918, 20.054842], [2.762036, 0.002486, 2.018632], [2.762056, -6e-06, 10.030959], [2.761954, -6.8e-05, 18.072704], [-0.00082, 2.779662, 2.055137], [0.000102, 2.761954, 10.030959], [-6e-05, 2.761962, 18.048952], [2.762169, -6.1e-05, 6.023306], [2.761944, 6e-06, 14.043342], [5.523916, 2.762444, 6.035061], [5.523898, 2.762046, 14.043342], [5.523857, 2.761938, 21.852771], [1.24021, 1.521288, 24.033322], [1.308418, 1.452543, 32.032279], [1.302463, 1.457214, 40.003904], [4.017544, 1.255402, 24.054499], [4.070418, 1.307406, 32.039291], [4.064358, 1.299474, 40.008403], [4.156272, 1.374547, 0.022156], [1.506172, 4.267985, 24.052896], [1.453582, 4.214543, 32.032279], [1.460066, 4.219363, 40.003705], [4.283166, 4.002292, 24.034504], [4.215582, 4.069406, 32.039291], [4.222336, 4.061535, 40.008257], [4.157852, 4.148161, 0.025101], [0.001153, -0.000779, 26.052033], [0.004821, -0.00123, 34.02932], [0.002722, -0.003309, 41.992967], [2.760401, 2.761439, 26.052079], [2.757179, 2.76077, 34.02932], [2.760243, 2.759358, 41.991717], [1.45121, 1.30959, 28.048607], [1.453582, 1.306996, 36.026361], [1.420162, 1.340184, 43.991481], [4.21265, 1.450013, 28.046908], [4.215582, 1.452133, 36.01935], [4.180235, 1.415111, 43.988926], [1.310683, 4.072013, 28.05016], [1.308418, 4.068996, 36.026361], [1.345067, 4.102473, 43.992152], [4.072226, 4.212625, 28.045749], [4.070418, 4.214133, 36.01935], [4.106818, 4.17618, 43.989848], [5.523524, -0.000198, 22.076067], [5.520692, -0.00093, 30.041407], [5.519179, -0.00164, 38.016391], [5.523643, -0.002199, 45.970725], [2.765021, 2.76097, 30.041413], [2.766821, 2.76036, 38.016391], [2.763955, 2.758763, 45.962155], [-0.000149, -0.000341, 24.055741], [0.0, -0.001025, 32.035785], [0.000129, -0.002528, 40.004207], [2.761804, 2.761644, 24.055813], [2.762, 2.760975, 32.035785], [2.762426, 2.759537, 40.004087], [2.762221, 2.763558, -0.039325], [-0.000352, -0.00092, 28.048526], [0.0, -0.001435, 36.022856], [0.00091, -0.003046, 43.978069], [2.761824, 2.761097, 28.048544], [2.762, 2.760565, 36.022856], [2.762655, 2.758857, 43.977011], [2.761828, -0.000641, 26.06302], [2.76215, -0.00123, 34.02932], [2.762865, -0.002973, 42.002037], [5.523712, 2.761343, 26.062531], [5.52385, 2.76077, 34.02932], [5.524596, 2.758811, 42.002717], [2.761916, -0.000125, 21.979218], [2.761749, -0.000731, 30.042316], [2.76185, -0.00164, 38.016391], [2.762612, -0.002283, 45.9888], [-2.6e-05, 2.761201, 30.041957], [0.00015, 2.76036, 38.016391], [0.00026, 2.761275, 45.998296]]}}, "run_times": ["r²SCAN relaxation of a strained layer in the DFT code, 4 runs (20 atoms): 24 to 76 s each on 16 vCPUs (AMD EPYC).", "r²SCAN bands and permittivity of a strained layer in the DFT code, 2 runs (20 atoms): 67 to 89 s each on 16 vCPUs (AMD EPYC).", "r²SCAN, HSE06, dielectric-dependent hybrid and spin–orbit levels of a strained layer in the DFT code, 2 runs (20 atoms): 130 to 241 s each on 16 vCPUs (AMD EPYC, Intel Xeon).", "r²SCAN relaxation of the superlattice (120 atoms): 706 s on 16 vCPUs (Intel Xeon)."]}